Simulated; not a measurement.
{"formula": "TiNb3Fe8", "space_group": "R3m", "property": "magnetic ground state among collinear orders", "method": {"name": "r²SCAN", "program": "dft", "known_error": "On metals of V to Ni other than oxides and halides in our tests, it told rightly whether a magnet has a net moment or is an antiferromagnet in 82 of 96, made strong magnets' net moments 14% too large on average, and gave moments to 13 of 22 that have no magnetic order. Its competing phases and elements may have used any of our builds. Put on one zero, their energies agreed within 0.13 meV per atom in nine of ten, but about one magnetic run in fifty ended in another state."}, "notes": ["The moments are spins alone, and a site's is that within a sphere whose radius is about 0.4 of its atom's shortest bond.", "A label such as Nb1 counts that element's sites, in the structure's order.", "The polarisation is averaged over about 0.1 eV.", "Moments that are too large can reverse the polarisation's sign, as they do in iron.", "r²SCAN puts the magnetic metals Cr, Fe and Co too low in energy beside many of their compounds, so one that has been made can seem unstable, most of all where that element is among its competing phases.", "In our tests r²SCAN made most magnetic metals' net moments too large, a few by over half. A weak moment can be several times too large, and even a large one may not be real."], "caution": "Some of these results are doubtful; see the notes after them.", "values": {"magnetic_order": "ferrimagnetic", "kind_of_order_is_decided_in_this_method": true, "net_moment_μB_per_formula_unit": 16.37, "magnetisation_T": 1.17, "site_moments_μB": {"Ti": -0.96, "Nb1": -0.22, "Nb2": -0.06, "Nb3": -0.59, "Fe1": 2.41, "Fe2": 2.54, "Fe3": 2.46, "Fe4": 2.5}, "spin_polarisation_at_fermi_level_percent": 28, "list_of_orders": [{"order": "the ground state's order (spins opposed in none of the Fe1–Fe3 pairs at 2.42 Å, none of the Fe1–Fe4 pairs at 2.42 Å, none of the Fe2–Fe3 pairs at 2.44 Å, none of the Fe2–Fe4 pairs at 2.45 Å and all of the Fe3–Ti pairs at 2.84 Å)", "energy_meV_per_magnetic_atom": 0}, {"order": "spins opposed in none of the Fe1–Fe3 pairs at 2.42 Å, none of the Fe1–Fe4 pairs at 2.42 Å, all of the Fe2–Fe3 pairs at 2.44 Å, none of the Fe2–Fe4 pairs at 2.45 Å and all of the Fe3–Ti pairs at 2.84 Å", "energy_meV_per_magnetic_atom": 12.0}, {"order": "spins opposed in none of the Fe1–Fe3 pairs at 2.42 Å, none of the Fe1–Fe4 pairs at 2.42 Å, none of the Fe2–Fe3 pairs at 2.44 Å, all of the Fe2–Fe4 pairs at 2.45 Å and all of the Fe3–Ti pairs at 2.84 Å", "energy_meV_per_magnetic_atom": 18.0}, {"order": "spins opposed in all of the Fe1–Fe3 pairs at 2.42 Å, none of the Fe1–Fe4 pairs at 2.42 Å, none of the Fe2–Fe3 pairs at 2.44 Å, none of the Fe2–Fe4 pairs at 2.45 Å and none of the Fe3–Ti pairs at 2.84 Å (0.5 μB on Ti)", "energy_meV_per_magnetic_atom": 39}]}, "structure": {"cell": {"a": 4.86, "c": 23.848}, "sites": [["Ti", "3a", 0, 0, 0], ["Nb", "3a", 0, 0, 0.1254], ["Nb", "3a", 0, 0, 0.4997], ["Nb", "3a", 0, 0, 0.6245], ["Fe", "3a", 0, 0, 0.3124], ["Fe", "3a", 0, 0, 0.8125], ["Fe", "9b", 0.1663, 0.8337, 0.8964], ["Fe", "9b", 0.1667, 0.8333, 0.3951]], "relaxed_in": "r²SCAN", "starting_structure": "a guess, made by putting other elements into another crystal's structure, and relaxing or resizing it with learned potentials"}, "ground_state": {"method": "r²SCAN", "program": "dft", "energy_above_hull_meV_per_atom": 10}, "notes_on_the_results": {"notes": ["By their coarse meshes of k-points, the list's energies can be several meV off.", "This is the lowest state found from 66 collinear starts. The list's distances and energies, per Fe, are from rougher runs with fewer k-points, on the structure relaxed from parallel spins. Some spins of a parallel start turned over by themselves, so there is no relaxed parallel state to compare with. The list leaves out further states, from +45 up.", "By our own fit to the orders' energies, the couplings compete. So a non-collinear order, which this search leaves out, may be lower."]}}